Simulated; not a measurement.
{"formula": "NaCuAl2Se4", "space_group": "I-42m", "property": "band gap", "method": {"name": "HSE06, without phonons or spin–orbit coupling, but for the values that name the coupling", "program": "dft", "known_error": "In our tests on 80 compounds of Cu or Ag, HSE06 missed the measured gap by 0.35 eV on average, and was usually too narrow."}, "structure": {"cell": {"a": 5.575, "c": 12.253}, "sites": [["Na", "2a", 0, 0, 0], ["Cu", "2b", 0, 0, 0.5], ["Al", "4d", 0, 0.5, 0.25], ["Se", "8i", 0.2295, 0.2295, 0.3638]], "relaxed_in": "r²SCAN", "starting_structure": "a calculated one from the Alexandria database"}, "values": {"band_gap_eV": 2.24, "gap_type": "direct", "valence_top_at": "Γ", "conduction_bottom_at": "Γ", "least_direct_gap_eV": 2.24, "band_gap_with_spin_orbit_eV": 2.2}, "ground_state": {"method": "r²SCAN", "program": "dft", "energy_above_hull_meV_per_atom": 77, "band_gap_eV": 1.55, "magnetic_order": "none"}, "notes_on_the_results": {"notes": ["The gap with spin–orbit coupling is HSE06's, less the 0.04 eV that the coupling takes from the gap in r²SCAN on this structure."]}, "run_times": {"this_property": ["HSE06 single point with band energies (8 atoms, 75 k-points, bands at 6 k-points): 28 s on 16 vCPUs (Intel Xeon).", "r²SCAN+SOC single point with band energies (8 atoms, 75 k-points, with a search for the band edges over many further k-points): 25 s on 16 vCPUs (Intel Xeon).", "Together these used 14 vCPU-minutes.", "Of these, the runs added for a study of the band edges with spin–orbit coupling (methods run: r²SCAN+SOC) used 6.7 vCPU-minutes.", "A calculation may also rest on runs that weren't added for it."]}}